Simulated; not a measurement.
{"formula": "Y2Cr2C3", "space_group": "C2/m", "property": "Bader charges", "method": {"name": "r²SCAN, with Bader's analysis of the density", "program": "our DFT code", "known_error": "In our tests on over 100 crystals, our DFT code's and VASP's mean charges of an element differed by 0.01 e in the median, and by about 0.3 e at most, in perchlorates, where our DFT code's match a calculation with all the electrons."}, "notes": ["A Bader charge is not an oxidation state: in a salt it's usually smaller, and in an alloy it also counts how the atoms share the space.", "Our own script averages the atoms' charges, and gives any maximum of the density on a bond between two like atoms of a non-metal or metalloid to those atoms.", "Electrons between the atoms, as in an electride, count as an atom's unless the density has a maximum there.", "The remaining notes are on the crystal's structure and ground state.", "r²SCAN can give a metal moments that are too large, or that the real one lacks, and can choose the wrong order."], "structure": {"cell": {"a": 10.408, "b": 3.398, "c": 5.547, "beta": 105.75}, "sites": [["Y", "4i", 0.3943, 0, 0.6824], ["Cr", "4i", 0.1562, 0, 0.8906], ["C", "2a", 0, 0, 0], ["C", "4i", 0.2874, 0, 0.2276]], "relaxed_in": "r²SCAN", "starting_structure": "a calculated one from the Materials Project"}, "values": {"mean_charges_e": {"Y": 1.72, "Cr": 0.96, "C": -1.79}, "mean_basin_volumes_Å3": {"Y": 14.6, "Cr": 11.0, "C": 14.4}}, "ground_state": {"method": "r²SCAN", "program": "our DFT code", "energy_above_hull_meV_per_atom": 0, "magnetic_order": "antiferromagnetic"}, "run_times": {"this_property": ["Our DFT code, r²SCAN single point with Bader charges (14 atoms, 512 k-points, spin-polarised): 65 s on 16 vCPUs (AMD EPYC)."]}}